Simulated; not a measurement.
{"formula": "Li8SnO6", "space_group": "R-3", "property": "electric field gradients and quadrupole couplings", "method": {"name": "r²SCAN", "program": "dft", "known_error": "In our tests on 74 crystals, 83 quadrupole couplings of various elements lay typically 10% from the measured ones, and within 25% four times in five, though small ones can be far off."}, "notes": ["The gradients are for atoms at rest. Vzz is the tensor's principal value of largest size. A coupling is the size of eQVzz/h, for the isotope's tabulated quadrupole moment Q (Stone, IAEA, INDC(NDS)-0833, 2021). A site's number counts its element's sites in the structure's order.", "Spin–orbit coupling is left out, which can move the gradients at and beside Sn. In our tests it moved some heavy elements' by next to nothing, and Bi's in Bi₂Se₃ by over half.", "The remaining notes are on the crystal's structure and ground state.", "The gap in r²SCAN is typically 20 to 30% too narrow, by our tests."], "values": {"sites": {"Li1": {"Vzz_1e21_V_per_m2": 0.096, "asymmetry": 0.0, "Vzz_axis": "along c", "isotope": "7Li", "quadrupole_coupling_size_MHz": 0.093, "highest_NQR_line_MHz": 0.047}, "Li2": {"Vzz_1e21_V_per_m2": -0.118, "asymmetry": 0.38, "Vzz_axis": "at 16° to its shortest bond (to O)", "isotope": "7Li", "quadrupole_coupling_size_MHz": 0.114, "highest_NQR_line_MHz": 0.058}, "Sn": {"Vzz_1e21_V_per_m2": -1.5, "asymmetry": 0.0}, "O": {"Vzz_1e21_V_per_m2": 5.15, "asymmetry": 0.21, "isotope": "17O", "quadrupole_coupling_size_MHz": 3.19, "highest_NQR_line_MHz": 0.949}}}, "structure": {"cell": {"a": 5.44, "c": 15.24}, "sites": [["Li", "6c", 0, 0, 0.3449], ["Li", "18f", -0.0195, 0.3552, 0.1205], ["Sn", "3a", 0, 0, 0], ["O", "18f", -0.0125, 0.3039, 0.9188]], "relaxed_in": "r²SCAN", "starting_structure": "a measured one from the Crystallography Open Database"}, "ground_state": {"method": "r²SCAN", "program": "dft", "energy_above_hull_meV_per_atom": 0, "magnetic_order": "none"}, "run_times": {"this_property": ["r²SCAN single point with electric field gradients (15 atoms, 7×7×7 k-mesh): 9 s on 4 vCPUs (AMD EPYC)."]}}